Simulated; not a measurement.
{"formula": "BaIrH5", "space_group": "Pna2_1", "property": "band gap", "method": {"name": "HSE06, without phonons or spin–orbit coupling, but for the values that name the coupling", "program": "dft", "known_error": "In our tests on nine compounds of Pd, Pt or Ir without moments, none an oxide, fluoride or chloride, HSE06 missed the measured gap by 0.3 eV on average, either way."}, "notes": ["If this gap lies between the filled and the empty d levels of Ir, excitations within that shell can absorb light far below it.", "HSE06's band edges were sought on its k-mesh, at points where the ground state's bands lie at or near their edges, and where its own levels pointed to a narrower gap. So a place that symmetry doesn't fix is usually taken from those bands, and is only rough.", "The change that spin–orbit coupling makes to the gap is from HSE06 made self-consistent with it.", "Coordinates of k are in the reciprocal axes of the conventional cell."], "values": {"band_gap_eV": 3.65, "gap_type": "indirect", "valence_top_at": "Γ", "conduction_bottom_at": "near k = (0, 0, 0.36)", "least_direct_gap_eV": 3.79, "least_direct_gap_at": "Γ", "band_gap_with_spin_orbit_eV": 3.43, "least_direct_gap_with_spin_orbit_eV": 3.58}, "structure": {"cell": {"a": 9.578, "b": 6.847, "c": 4.934}, "sites": [["Ba", "4a", 0.1869, 0.1466, 0], ["Ir", "4a", 0.0433, 0.6474, 0.0088], ["H", "4a", 0.0208, 0.5554, 0.3375], ["H", "4a", 0.0783, 0.7885, 0.7541], ["H", "4a", 0.089, 0.8206, 0.2156], ["H", "4a", 0.1167, 0.2664, 0.5058], ["H", "4a", 0.2051, 0.551, 0.0027]], "relaxed_in": "r²SCAN", "starting_structure": "a guess, made by putting other elements into another crystal's structure, and relaxing or resizing it with learned potentials"}, "ground_state": {"method": "r²SCAN", "program": "dft", "energy_above_hull_meV_per_atom": 0, "band_gap_eV": 2.75, "band_gap_with_spin_orbit_eV": 2.53, "magnetic_order": "none"}, "run_times": {"this_property": ["HSE06 single point with band energies, 2 runs (28 atoms): 18 s (18 k-points, bands at 2 k-points) and 75 s (32 k-points, bands at 5 k-points) on 16 vCPUs (Intel Xeon).", "HSE06+SOC single point with band energies (28 atoms, 18 k-points, bands at 2 k-points): 3.8 min on 16 vCPUs (Intel Xeon).", "Together these used 85 vCPU-minutes."]}}